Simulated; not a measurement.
{"formula": "Na3MnGa3O8", "space_group": "R-3m", "property": "magnetic ground state among collinear orders", "method": {"name": "r²SCAN+U (U = 1.7 eV on Mn)", "program": "dft", "known_error": "On oxides and halides with a U in our tests, it told rightly whether a magnet has a net moment or is an antiferromagnet in 158 of 184, missed measured ordered moments by 0.3 μB on average, and gave an order to 10 of 11 that really have none. Its competing phases and elements may have used any of our builds. Put on one zero, their energies agreed within 0.13 meV per atom in nine of ten, but about one magnetic run in fifty ended in another state."}, "notes": ["The moments are spins alone, and a site's is that within a sphere whose radius is about 0.4 of its atom's shortest bond.", "In our tests on oxides, the gap in r²SCAN with a U missed measured ones by 0.5 eV on average, and was about as often too wide as too narrow."], "caution": "Some of these results are doubtful; see the notes after them.", "structure": {"cell": {"a": 5.876, "c": 16.187}, "sites": [["Na", "9d", 0.5, 0, 0.5], ["Mn", "3a", 0, 0, 0], ["Ga", "9e", 0.5, 0, 0], ["O", "6c", 0, 0, 0.2691], ["O", "18h", 0.1601, 0.8399, 0.0632]], "relaxed_in": "r²SCAN+U (U = 1.7 eV on Mn)", "starting_structure": "a calculated one from the Alexandria database"}, "values": {"magnetic_order": "antiferromagnetic", "kind_of_order_is_decided_in_this_method": true, "net_moment_μB_per_formula_unit": 0.0, "site_moments_μB": {"Mn": [2.69, -2.69]}, "list_of_orders": [{"order": "the ground state's order (spins opposed in 2/3 of the Mn–Mn pairs at 5.88 Å and 2/3 at 6.37 Å)", "energy_meV_per_magnetic_atom": -1.9}, {"order": "spins opposed in 2/3 of the Mn–Mn pairs at 5.88 Å and 1/3 at 6.37 Å", "energy_meV_per_magnetic_atom": -1.9}, {"order": "spins opposed in none of the Mn–Mn pairs at 5.88 Å and all at 6.37 Å", "energy_meV_per_magnetic_atom": -0.2}, {"order": "parallel spins", "energy_meV_per_magnetic_atom": 0}]}, "ground_state": {"method": "r²SCAN+U", "program": "dft", "energy_above_hull_meV_per_atom": 0}, "notes_on_the_results": {"notes": ["By their coarse meshes of k-points, the list's energies can be several meV off.", "Spins are opposed in 2/3 of the Mn–Mn pairs at 5.88 Å and in 2/3 at 6.37 Å. The spins form alternating (012) layers, 4.3 Å apart.", "This is the lowest state found from five collinear starts. The list's distances and energies, per Mn, are from rougher runs with fewer k-points, on the structure relaxed from parallel spins. With the full k-points, and relaxed only where that promised a gain, this state lies 1.9 meV per Mn below parallel spins. Relaxing this order promised next to no gain, so its structure is the one to which the parallel start relaxed. The list leaves out the state without moments, which lies at +3685."]}}